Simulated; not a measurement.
{"formula": "Ti4CTe5", "space_group": "C2/m", "property": "relaxed structure and formation energy", "method": {"name": "r²SCAN+rVV10", "program": "dft", "known_error": "On layered crystals in our tests, it missed measured formation enthalpies by 0.08 eV per atom and volumes by 1.9% on average. Its competing phases and elements may have used any of our builds. Put on one zero, their energies agreed within 0.13 meV per atom in nine of ten, but about one magnetic run in fifty ended in another state."}, "notes": ["A learned potential took the relaxation's first steps, and DFT finished it. No distortion of lower symmetry was looked for, except any that an order of spins or orbitals brings, so the crystal may be unstable against one.", "The values with spin–orbit coupling rest on a further run, with no atom moved. All the others leave it out.", "The hull is built from a list of measured and predicted phases of these elements, in the same method. Most of those were relaxed by a learned potential and then loosely by DFT, which in a few left the potential's cell as it was.", "In our tests the cohesive energies of 22 transition metals missed by 0.4 eV per atom on average, and a compound carries its elements' errors in proportion.", "The states at the Fermi level are averaged over about 0.1 eV.", "A label such as Ti1 counts that element's sites, in the structure's order.", "Our list of phases has no other structure of this formula, so none was compared."], "values": {"formation_energy_eV_per_atom": -0.779, "energy_above_hull_meV_per_atom": 111, "cohesive_energy_eV_per_atom": 4.77, "band_gap_eV": 0.0, "states_at_fermi_level_per_eV_per_atom": 0.51, "unenhanced_sommerfeld_coefficient_mJ_per_K2_per_mol_of_atoms": 1.21, "density_g_per_cm3": 6.25, "volume_Å3_per_atom": 22.36, "magnetic_order": "none", "formation_energy_with_spin_orbit_eV_per_atom": -0.777, "band_gap_with_spin_orbit_eV": 0.0, "states_at_fermi_level_with_spin_orbit_per_eV_per_atom": 0.51, "dimensions_of_bonding": 2, "is_polar": false, "nearest_neighbours_Å": {"Ti–C": 2.11, "Ti–Te": 2.7}, "neighbours": {"Ti1": "1 C at 2.11 Å, 5 Te (2 at 2.70, 2 at 2.71 and 1 at 3.61 Å) and 6 Ti (4 at 3.06 and 2 at 3.35 Å)", "Ti2": "2 C at 2.21 Å (98° apart), 4 Te (1 at 2.78, 1 at 2.81 and 2 at 3.00 Å) and 7 Ti (1 at 2.89, 4 at 3.06 and 2 at 3.35 Å) [TiC₂Te₄ octahedron, angles 68 to 98°]", "C": "6 Ti (2 at 2.11 and 4 at 2.21 Å)", "Te1": "4 Ti at 3.00 Å and 2 Te at 3.35 Å", "Te2": "4 Ti (2 at 2.71, 1 at 2.81 and 1 at 3.61 Å) and 2 Te at 3.35 Å", "Te3": "3 Ti (2 at 2.70 and 1 at 2.78 Å) and 2 Te at 3.35 Å"}, "lowest_mixture_of_other_formulas": [{"formula": "Ti5Te8", "space_group": "C2/m", "share_of_atoms": 0.65, "formation_energy_eV_per_atom": -0.867, "structure_is_from": "the Materials Project"}, {"formula": "TiC", "space_group": "Fm-3m", "share_of_atoms": 0.2, "formation_energy_eV_per_atom": -1.013, "structure_is_from": "the Materials Project"}, {"formula": "TiTe2", "space_group": "P-3m1", "share_of_atoms": 0.15, "formation_energy_eV_per_atom": -0.83, "structure_is_from": "the Materials Project"}], "energy_above_that_mixture_meV_per_atom": 111}, "structure": {"cell": {"a": 17.402, "b": 3.353, "c": 7.867, "beta": 103.02}, "sites": [["Ti", "4i", 0.1246, 0, 0.0629], ["Ti", "4i", 0.4995, 0, 0.1837], ["C", "2a", 0, 0, 0], ["Te", "2c", 0, 0, 0.5], ["Te", "4i", 0.3374, 0, 0.1758], ["Te", "4i", 0.3403, 0, 0.6615]], "relaxed_in": "r²SCAN+rVV10", "before_relaxation": {"source": "a calculated one from the Alexandria database", "space_group": "C2/m", "cell": {"a": 17.637, "b": 3.372, "c": 7.874, "beta": 102.81}, "sites": [["Ti", "4i", 0.1229, 0, 0.062], ["Ti", "4i", 0.4992, 0, 0.1849], ["C", "2a", 0, 0, 0], ["Te", "2c", 0, 0, 0.5], ["Te", "4i", 0.3379, 0, 0.1768], ["Te", "4i", 0.3417, 0, 0.6609]]}}, "notes_on_the_results": {"notes": ["Through its 1 C and 5 Te, Ti1 shares edges with 8 Ti, and corners with 2 Ti (Ti–C/Te–Ti 167 to 180°). Through its 2 C and 4 Te, Ti2 shares edges with 8 Ti, and corners with 5 Ti (Ti–C/Te–Ti 167 to 180°).", "The strongest bonds, judged by their lengths, form layers, and the shortest contact between those is Ti–Te at 3.61 Å.", "The formation energy is relative to ω-Ti (lower in r²SCAN+rVV10 than its usual form), graphite and trigonal Te.", "No lower state came from starting with parallel or opposed spins. The first, coarse run had moments, which died in the relaxation."]}, "run_times": {"relaxation_and_ground_state": ["The learned potential PET-MAD, first guess at the structure, which DFT may not use (10 atoms): 9 s on 4 vCPUs (Intel Xeon).", "r²SCAN+rVV10 single point, 2 runs (10 atoms): 13 s (150 k-points, light settings) and 18 s (60 k-points, spin-polarised) on 4 vCPUs.", "r²SCAN+rVV10 single point, 9 runs (light settings): from 5 s (10 atoms, 192 k-points) to 55 s (20 atoms, 96 k-points, spin-polarised) on 16 vCPUs, summing to 2.9 min.", "r²SCAN+rVV10 relaxation, 3 runs (10 atoms): from 24 s (450 k-points, 5 steps) to 39 s (192 k-points, spin-polarised, 9 steps) on 16 vCPUs (AMD EPYC), summing to 92 s.", "r²SCAN+rVV10 single point with band energies (10 atoms, 225 k-points, bands at 320 k-points): 20 s on 16 vCPUs (AMD EPYC).", "r²SCAN+rVV10 single point with density of states (10 atoms, 96 k-points, 768-point k-mesh for the density of states): 9 s on 16 vCPUs (AMD EPYC).", "r²SCAN+rVV10+SOC single point with density of states (10 atoms, 96 k-points, 768-point k-mesh for the density of states): 36 s on 16 vCPUs (AMD EPYC).", "Together these used 91 vCPU-minutes."]}}